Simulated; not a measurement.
{"material": "amorphous SiO₂/largely crystalline HfO₂ with an oxide layer of 50% Mg and 50% Nb, at 10.9×10¹⁴ cations/cm²", "family": "thinner and thicker dipole layers between amorphous silica and largely crystalline hafnia", "design": {"dopant": "Mg", "codopant": "Nb", "share": 50, "cations": 12}, "added_cations_1e14_per_cm2": {"Mg": 5.44, "Nb": 5.44}, "method": "Learned potentials made this structure. NEP89 quenched the two films, and PET-MAD relaxed them, and then, with every mass set to 25 u, melted the middle of the stack at 5000 K, held it at 3200 K for 4.5 ps, cooled it to 1400 K in 9 ps and then to 100 K, and relaxed it. r²SCAN at 500 eV (PAW, Γ point, dipole correction) then relaxed it for up to 12 steps, towards 0.12 eV/Å. Atoms tagged 0 stayed where the potentials put them, and those tagged 2 moved as one body. The undoped stacks' and crystalline oxides' values were calculated beforehand in the DFT code, with the same PAW files. A threshold shift is the vacuum step of a blank, which is the same stack with a layer of HfO₂, less this stack's. The blank's layer has as many cations as this one. What HSE06 adds to the blank is taken from a blank with eight. No cell was tested for whether bonds still join the silica to the hafnia.", "check_against_measurements": "At this dose the method failed its check. With La, Al and Y, mean shifts from the blank were 0.37 V off, where predicting no shift gives 0.29, though the three came out in the measured order. From the stack with no layer, which wasn't the check's zero, they were 0.20 V off. The measured values were interpolated or scaled from other doses, and the other elements and quantities are unchecked at this one. Measured with Mg alone, in other stacks: −0.2 V (Ritzenthaler et al., ICICDT 2015) and −0.5 V (Sato et al., VLSI Symposium 2008), both at unknown doses. No measured shift was compared for Nb.", "limits": "There is no silicon channel, gate metal or fixed charge, and the layer was put at the interface by hand. The potentials have no explicit long-range electrostatics. PET-MAD's energies favour large dipoles more than r²SCAN's do, so it probably exaggerates differences between layers. The slab's free faces can set its gap. The melt's height is fixed by an assumed volume for each oxide, which the added thickness mostly repeats.", "note": "This is one small glass. Its step scatters from glass to glass by 0.6 to 1.2 V, depending on the layer, so only the mean of many is a prediction. A state's shares are as the DFT code divides it among the atoms, and another division would give other shares.", "zero_of_the_shifts": "The blank only adds HfO₂ to HfO₂, which should shift nothing, yet its vacuum step lies 0.41 ± 0.05 V from that of the stack with no layer, for an unknown cause. So the zero of these shifts is unsure by about that much, and those from the blank were mostly more negative than the measured ones. This layer's mean shift is negative from the blank and positive from the stack with no layer, so the calculation doesn't show which way it moves a threshold.", "threshold_shift_of_all_cells_V": {"mean": -0.16, "standard_error": 0.075, "cells": 128, "mean_from_the_stack_with_no_layer": 0.25}, "r2SCAN": {"vacuum_step_hafnia_less_silica_eV": -2.575, "slab_gap_eV": 2.338, "highest_filled_state_shares": {"Si": 0.03, "O": 0.95, "Hf": 0.0, "Mg": 0.02, "Nb": 0.0}, "lowest_empty_state_shares": {"Si": 0.01, "O": 0.31, "Hf": 0.02, "Mg": 0.0, "Nb": 0.66}, "threshold_shift_V": 1.53, "largest_force_left_eV_per_angstrom": 0.089, "dopants": {"Mg": {"effective_coordination_number": 4.3, "oxygen_bond_angstrom": 2.027, "share_of_its_oxygens_on_Si": 0.52, "share_of_its_oxygens_on_Hf": 0.52}, "Nb": {"effective_coordination_number": 4.75, "oxygen_bond_angstrom": 1.917, "share_of_its_oxygens_on_Si": 0.24, "share_of_its_oxygens_on_Hf": 0.52}}, "Si_O_Si_bridges": 41, "oxygens_on_one_Si": 14, "O_O_bonds": 0}, "structure_from_the_learned_potentials": {"cell_angstrom": [10.5, 10.5, 30.0], "elements": "Si O O Si Si Si Si O O Si Si O Si O O O O O O Si O O Si O O O O Si O Si O Si O O O O O O Si O O O Si O Si O Si Si O Si O Si Si O O Si O O O O O O O Si O Si O O O O O O O O O Hf Hf Hf O O O Hf O Hf O Hf O Hf Hf Hf O O O Hf O O Hf Hf O O Hf Hf O O O Hf O O Hf O O Hf O O O O O Hf Hf O O Hf O O Hf O O Hf Hf O O O O O O O O O O O Hf O O O O Mg Nb O Mg O O Nb O O O O Mg Mg Nb Nb Nb O O O O O O O Nb O O O O Mg O O Mg", "tags": "000110000011010101110110011001011111011101001111100011011110010010101010121212222212222122112112112121211122111211212122112212222111211211211122111111111111111111111111111111111", "positions_angstrom": [[0.76, 0.581, 5.974], [4.452, 4.374, 8.14], [8.65, 3.185, 6.863], [3.718, 3.975, 12.212], [0.78, 5.143, 12.689], [4.683, 7.5, 6.673], [5.706, 1.906, 6.066], [0.191, 9.733, 6.68], [2.17, 0.05, 5.321], [8.631, 1.666, 6.274], [6.253, 7.058, 10.62], [4.728, 6.822, 10.212], [9.533, 9.768, 7.823], [4.894, 4.456, 13.222], [4.379, 6.017, 6.06], [0.401, 6.436, 11.93], [1.183, 1.844, 6.899], [10.315, 9.743, 11.91], [6.426, 8.554, 11.253], [0.463, 2.31, 11.904], [5.341, 3.475, 5.801], [5.738, 10.117, 9.315], [7.206, 1.558, 12.758], [3.704, 10.429, 7.576], [3.813, 7.754, 8.029], [8.124, 10.285, 10.349], [9.174, 8.33, 13.774], [9.352, 4.511, 7.466], [2.787, 3.875, 6.163], [9.523, 9.832, 13.441], [4.206, 8.718, 5.683], [10.172, 5.636, 15.638], [10.341, 9.961, 9.247], [5.336, 9.802, 14.143], [3.443, 3.902, 15.652], [0.03, 3.882, 11.863], [7.197, 1.58, 5.523], [0.424, 5.141, 14.294], [3.2, 4.414, 9.191], [6.168, 0.666, 11.788], [8.646, 0.603, 7.516], [3.87, 4.04, 10.626], [1.56, 3.396, 7.11], [2.054, 3.38, 8.655], [3.327, 7.286, 9.505], [5.604, 4.857, 17.364], [0.459, 1.371, 14.976], [3.322, 1.327, 11.371], [2.483, 8.3, 10.361], [7.62, 7.162, 7.822], [9.89, 1.242, 5.28], [4.726, 0.668, 8.606], [6.576, 10.05, 10.693], [3.895, 2.356, 12.546], [8.622, 8.436, 7.819], [9.673, 0.033, 10.589], [7.226, 6.841, 9.358], [3.966, 1.326, 9.898], [4.31, 7.537, 12.827], [9.582, 4.357, 9.063], [0.354, 4.46, 6.831], [6.858, 7.357, 14.268], [4.675, 0.869, 5.346], [4.265, 4.461, 6.515], [9.884, 1.624, 10.884], [3.661, 10.243, 5.951], [2.527, 5.867, 9.295], [8.454, 5.859, 7.238], [6.458, 1.804, 14.202], [5.608, 1.663, 7.683], [1.837, 1.915, 11.189], [6.298, 7.531, 6.935], [7.942, 3.944, 18.685], [6.535, 1.6, 24.717], [4.46, 8.614, 20.941], [5.097, 1.599, 23.192], [8.734, 10.48, 20.54], [10.353, 5.095, 23.187], [6.21, 10.348, 22.905], [8.98, 5.094, 24.656], [3.684, 6.855, 22.712], [10.347, 1.599, 23.189], [1.884, 8.239, 13.666], [5.095, 8.601, 23.197], [3.682, 10.352, 22.709], [7.683, 10.348, 24.29], [8.942, 3.339, 22.704], [0.956, 5.245, 19.124], [7.685, 6.847, 24.29], [7.686, 3.344, 24.287], [7.941, 9.636, 15.697], [2.141, 1.699, 18.003], [3.724, 8.604, 24.669], [8.938, 3.401, 20.482], [7.661, 4.948, 20.934], [8.936, 6.849, 22.705], [3.506, 0.015, 20.662], [0.574, 8.688, 19.024], [1.283, 8.6, 24.717], [10.211, 5.122, 20.981], [2.433, 6.849, 24.294], [6.329, 5.092, 19.292], [6.218, 3.348, 22.896], [5.224, 3.163, 19.264], [10.024, 6.805, 18.951], [3.646, 3.304, 20.634], [0.969, 3.347, 22.896], [6.541, 5.095, 24.717], [6.297, 0.288, 15.744], [4.768, 6.234, 15.208], [3.06, 9.57, 15.308], [2.434, 3.347, 24.291], [2.604, 4.703, 18.007], [1.789, 9.817, 20.053], [0.962, 6.849, 22.904], [2.404, 1.801, 20.709], [0.96, 10.35, 22.903], [8.826, 6.671, 20.61], [2.43, 10.35, 24.293], [8.976, 8.599, 24.66], [4.714, 6.833, 18.782], [3.184, 0.423, 16.956], [3.726, 1.6, 24.666], [3.691, 3.346, 22.708], [3.618, 6.763, 20.504], [6.21, 6.85, 22.906], [1.289, 5.096, 24.717], [10.347, 8.6, 23.189], [5.102, 5.096, 23.193], [10.489, 3.337, 19.081], [8.577, 5.689, 15.523], [9.724, 8.593, 20.93], [8.932, 10.35, 22.703], [2.404, 4.9, 20.584], [7.134, 7.022, 19.647], [6.536, 8.598, 24.72], [4.586, 1.43, 16.037], [8.402, 0.454, 13.152], [1.283, 1.602, 24.718], [7.59, 1.763, 20.356], [6.055, 8.405, 18.442], [10.014, 1.571, 21.069], [3.729, 5.098, 24.662], [8.976, 1.594, 24.662], [4.43, 0.368, 18.867], [0.866, 1.445, 19.487], [3.746, 9.228, 13.529], [1.942, 7.162, 19.497], [1.156, 8.124, 11.709], [7.312, 7.611, 17.138], [10.347, 7.311, 15.908], [6.094, 1.428, 19.156], [1.985, 1.457, 15.47], [0.408, 1.929, 13.438], [7.695, 2.837, 11.976], [2.344, 4.642, 12.685], [4.68, 2.724, 14.556], [9.261, 3.367, 17.338], [1.593, 8.23, 15.586], [8.209, 7.752, 15.475], [3.956, 5.307, 16.709], [4.938, 5.156, 20.965], [6.947, 9.92, 19.578], [5.27, 9.48, 16.946], [6.86, 1.368, 17.511], [3.275, 10.402, 12.138], [0.056, 10.285, 14.659], [9.911, 10.397, 18.972], [5.528, 6.327, 13.493], [1.498, 9.277, 17.261], [6.585, 6.047, 11.839], [10.085, 2.221, 16.008], [2.524, 6.858, 16.231], [8.831, 3.712, 10.669], [4.942, 1.522, 21.13], [0.22, 4.781, 16.907], [1.771, 3.164, 16.713]]}, "structure_after_r2SCAN": {"cell_angstrom": [10.5, 10.5, 30.0], "elements": "Si O O Si Si Si Si O O Si Si O Si O O O O O O Si O O Si O O O O Si O Si O Si O O O O O O Si O O O Si O Si O Si Si O Si O Si Si O O Si O O O O O O O Si O Si O O O O O O O O O Hf Hf Hf O O O Hf O Hf O Hf O Hf Hf Hf O O O Hf O O Hf Hf O O Hf Hf O O O Hf O O Hf O O Hf O O O O O Hf Hf O O Hf O O Hf O O Hf Hf O O O O O O O O O O O Hf O O O O Mg Nb O Mg O O Nb O O O O Mg Mg Nb Nb Nb O O O O O O O Nb O O O O Mg O O Mg", "tags": "000110000011010101110110011001011111011101001111100011011110010010101010121212222212222122112112112121211122111211212122112212222111211211211122111111111111111111111111111111111", "positions_angstrom": [[0.76, 0.581, 5.974], [4.452, 4.374, 8.14], [8.65, 3.185, 6.863], [3.712, 3.918, 12.178], [0.78, 5.082, 12.619], [4.683, 7.5, 6.673], [5.706, 1.906, 6.066], [0.191, 9.733, 6.68], [2.17, 0.05, 5.321], [8.631, 1.666, 6.274], [6.256, 7.034, 10.607], [4.752, 6.75, 10.169], [9.533, 9.768, 7.823], [4.915, 4.349, 13.182], [4.379, 6.017, 6.06], [0.359, 6.36, 11.856], [1.183, 1.844, 6.899], [10.32, 9.676, 11.87], [6.361, 8.531, 11.257], [0.442, 2.243, 11.834], [5.341, 3.475, 5.801], [5.735, 10.098, 9.29], [7.242, 1.52, 12.716], [3.704, 10.429, 7.576], [3.813, 7.754, 8.029], [8.135, 10.152, 10.318], [9.142, 8.246, 13.687], [9.352, 4.511, 7.466], [2.787, 3.875, 6.163], [9.521, 9.749, 13.38], [4.206, 8.718, 5.683], [10.172, 5.553, 15.562], [10.371, 9.931, 9.228], [5.346, 9.693, 13.985], [3.439, 3.756, 15.541], [0.028, 3.814, 11.826], [7.197, 1.58, 5.523], [0.428, 5.075, 14.223], [3.201, 4.407, 9.182], [6.211, 0.67, 11.719], [8.646, 0.603, 7.516], [3.883, 4.007, 10.602], [1.56, 3.396, 7.11], [2.054, 3.38, 8.655], [3.353, 7.255, 9.496], [5.637, 4.672, 17.196], [0.562, 1.23, 14.867], [3.286, 1.276, 11.334], [2.547, 8.27, 10.391], [7.62, 7.162, 7.822], [9.89, 1.242, 5.28], [4.726, 0.668, 8.606], [6.576, 10.007, 10.66], [3.84, 2.296, 12.516], [8.622, 8.436, 7.819], [9.668, -0.03, 10.56], [7.254, 6.855, 9.364], [3.977, 1.324, 9.89], [4.326, 7.373, 12.754], [9.582, 4.357, 9.063], [0.354, 4.46, 6.831], [6.843, 7.277, 14.25], [4.675, 0.869, 5.346], [4.265, 4.461, 6.515], [9.842, 1.558, 10.85], [3.661, 10.243, 5.951], [2.521, 5.857, 9.296], [8.454, 5.859, 7.238], [6.472, 1.72, 14.151], [5.608, 1.663, 7.683], [1.807, 1.851, 11.107], [6.298, 7.531, 6.935], [7.972, 3.768, 18.521], [6.548, 1.433, 24.531], [4.499, 8.44, 20.744], [5.11, 1.432, 23.005], [8.76, 10.308, 20.363], [10.366, 4.928, 23.001], [6.222, 10.181, 22.718], [8.993, 4.926, 24.469], [3.696, 6.688, 22.526], [10.36, 1.432, 23.002], [1.879, 8.12, 13.537], [5.108, 8.434, 23.011], [3.694, 10.185, 22.523], [7.695, 10.181, 24.103], [8.954, 3.172, 22.518], [0.966, 5.098, 18.974], [7.698, 6.68, 24.103], [7.699, 3.177, 24.101], [7.998, 9.543, 15.644], [2.218, 1.508, 17.878], [3.737, 8.437, 24.483], [8.97, 3.229, 20.303], [7.681, 4.773, 20.756], [8.948, 6.682, 22.519], [3.519, -0.151, 20.486], [0.587, 8.524, 18.845], [1.296, 8.432, 24.53], [10.221, 4.967, 20.802], [2.445, 6.682, 24.108], [6.352, 4.914, 19.119], [6.231, 3.18, 22.71], [5.243, 2.996, 19.095], [10.016, 6.655, 18.782], [3.64, 3.145, 20.431], [0.982, 3.18, 22.71], [6.554, 4.928, 24.531], [6.323, 0.135, 15.606], [4.748, 6.157, 15.16], [3.13, 9.344, 15.195], [2.447, 3.18, 24.104], [2.64, 4.487, 17.921], [1.809, 9.645, 19.881], [0.974, 6.682, 22.717], [2.424, 1.627, 20.564], [0.972, 10.183, 22.717], [8.825, 6.514, 20.428], [2.443, 10.183, 24.107], [8.989, 8.432, 24.474], [4.693, 6.645, 18.591], [3.255, 0.227, 16.824], [3.738, 1.432, 24.479], [3.704, 3.178, 22.522], [3.628, 6.584, 20.326], [6.223, 6.683, 22.72], [1.302, 4.929, 24.53], [10.359, 8.433, 23.003], [5.114, 4.929, 23.006], [10.53, 3.165, 18.923], [8.579, 5.57, 15.439], [9.752, 8.428, 20.761], [8.945, 10.183, 22.516], [2.413, 4.748, 20.457], [7.106, 6.861, 19.517], [6.549, 8.431, 24.533], [4.637, 1.286, 15.958], [8.415, 0.391, 13.119], [1.296, 1.435, 24.532], [7.623, 1.599, 20.199], [6.023, 8.266, 18.336], [10.042, 1.399, 20.888], [3.742, 4.931, 24.475], [8.988, 1.427, 24.476], [4.491, 0.158, 18.721], [0.898, 1.262, 19.32], [3.764, 9.088, 13.38], [1.946, 6.995, 19.336], [1.117, 8.041, 11.606], [7.335, 7.528, 17.069], [10.333, 7.226, 15.828], [6.135, 1.27, 18.999], [2.102, 1.257, 15.31], [0.437, 1.832, 13.362], [7.745, 2.831, 12.007], [2.35, 4.61, 12.639], [4.672, 2.578, 14.474], [9.317, 3.25, 17.184], [1.623, 8.065, 15.444], [8.237, 7.659, 15.405], [3.971, 5.152, 16.601], [4.952, 4.983, 20.786], [6.973, 9.767, 19.439], [5.285, 9.322, 16.792], [6.919, 1.226, 17.371], [3.257, 10.345, 12.077], [0.085, 10.168, 14.58], [9.919, 10.223, 18.789], [5.564, 6.199, 13.452], [1.538, 9.116, 17.116], [6.614, 6.0, 11.803], [10.287, 2.128, 15.944], [2.467, 6.646, 16.112], [8.805, 3.755, 10.665], [4.959, 1.36, 20.951], [0.236, 4.707, 16.826], [1.806, 2.974, 16.601]]}, "run_times": ["melt and quench of 2 cells with the learned potential PET-MAD, 64 runs (177 atoms): 2,523 to 6,088 s each on 4 vCPUs (AMD EPYC, Intel Xeon).", "r²SCAN relaxation, 128 runs (177 atoms): 108 to 919 s each on 16 vCPUs (AMD EPYC, Intel Xeon).", "HSE06 single point, 4 runs (177 atoms): 481 to 632 s each on 16 vCPUs (AMD EPYC)."]}